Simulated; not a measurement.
{"formula": "Y4Pd3Cu", "space_group": "Pmm2", "property": "electric field gradients and quadrupole couplings", "method": {"name": "r²SCAN", "program": "our DFT code", "known_error": "In our tests on 74 crystals, 83 quadrupole couplings of various elements lay typically 10% from the measured ones, and within 25% four times in five, though small ones can be far off."}, "notes": ["The gradients are for atoms at rest. Vzz is the tensor's principal value of largest size. A coupling is the size of eQVzz/h, for the isotope's tabulated quadrupole moment Q (Stone, IAEA, INDC(NDS)-0833, 2021). A site's number counts its element's sites in the structure's order."], "caution": "Some of these results are doubtful; see the notes after them.", "values": {"sites": {"Y1": {"Vzz_1e21_V_per_m2": -0.33, "asymmetry": 0.92}, "Y2": {"Vzz_1e21_V_per_m2": 1.93, "asymmetry": 0.8}, "Y3": {"Vzz_1e21_V_per_m2": 1.44, "asymmetry": 0.69}, "Y4": {"Vzz_1e21_V_per_m2": 2.4, "asymmetry": 0.3}, "Pd1": {"Vzz_1e21_V_per_m2": -6.23, "asymmetry": 0.17, "isotope": "105Pd", "quadrupole_coupling_size_MHz": 99.5, "highest_NQR_line_MHz": 29.7}, "Pd2": {"Vzz_1e21_V_per_m2": -5.65, "asymmetry": 0.3, "isotope": "105Pd", "quadrupole_coupling_size_MHz": 90.1, "highest_NQR_line_MHz": 26.6}, "Pd3": {"Vzz_1e21_V_per_m2": -8.55, "asymmetry": 0.34, "isotope": "105Pd", "quadrupole_coupling_size_MHz": 136, "highest_NQR_line_MHz": 40.0}, "Cu": {"Vzz_1e21_V_per_m2": -3.99, "asymmetry": 0.37, "Vzz_axis": "along b", "isotope": "63Cu", "quadrupole_coupling_size_MHz": 21.2, "highest_NQR_line_MHz": 10.8}}}, "structure": {"cell": {"a": 3.746, "b": 4.522, "c": 10.474}, "sites": [["Y", "1a", 0, 0, 0], ["Y", "1b", 0, 0.5, 0.2755], ["Y", "1c", 0.5, 0, 0.4995], ["Y", "1d", 0.5, 0.5, 0.7751], ["Pd", "1a", 0, 0, 0.7238], ["Pd", "1b", 0, 0.5, 0.5518], ["Pd", "1c", 0.5, 0, 0.2139], ["Cu", "1d", 0.5, 0.5, 0.061]], "relaxed_in": "r²SCAN", "starting_structure": "a calculated one from the Alexandria database"}, "ground_state": {"method": "r²SCAN", "program": "our DFT code", "energy_above_hull_meV_per_atom": 1, "magnetic_order": "none"}, "notes_on_the_results": {"notes": ["By Löwdin's projections, Cu's d orbitals hold 9.71 electrons, and dxy + dx²−y² − (dxz + dyz)/2 − dz² is 0.00, with z along the axis of Vzz. These counts move charge from anions to cations, so they compare only between sites with like neighbours, and to about 0.03 electron. A positive imbalance makes Vzz more positive, but uneven p orbitals, which aren't counted, often outweigh it.", "The gradient at Pd1, Pd2 and Pd3 is what is left of large parts that cancel. In our repeats of gradients over 0.3 × 10²¹ V/m² that passed our other checks, our DFT code's and VASP's sizes differed by over a quarter at 3 of 36 sites of Pd and 12 of 55 of Pt.", "At Y1, Y2, Y3, Y4, Pd1, Pd2 and Pd3, a coarser mesh of k-points may change the gradient by up to a quarter, or by 0.04 × 10²¹ V/m² where it is small.", "Where the asymmetry is near 1, Vzz's sign and axis say little."]}, "run_times": {"this_property": ["Our DFT code, r²SCAN single point with electric field gradients, 2 runs (8 atoms): 17 s (1,080 k-points) and 39 s (2,244 k-points) on 16 vCPUs (AMD EPYC).", "Our DFT code, r²SCAN single point (8 atoms, 504 k-points): 48 s on 4 vCPUs (AMD EPYC).", "Together these used 18 vCPU-minutes."]}}